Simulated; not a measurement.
{"formula": "Y2TiSi2", "space_group": "P4/mbm", "property": "magnetic moments under pressure", "method": {"name": "r²SCAN, from cells of slightly less and more volume with the shape and atoms relaxed, at 0 K", "program": "dft", "known_error": "In our tests of r²SCAN on three strongly magnetic metals, the net moment's fall with pressure was within 12% of the measured one in two of them, but three times too small in YFe₂, and in 29 crystals whose d ln m/d ln V was 1 or more, another meta-GGA found no magnetic order in half, and typically differed by a factor of two in the rest."}, "notes": ["The remaining notes are on the crystal's structure and ground state.", "r²SCAN can give a metal moments that are too large, or that the real one lacks, and can choose the wrong order."], "values": {"log_moment_slope_with_log_volume": 0.65, "hydrostatic_bulk_modulus_GPa": 91.7}, "structure": {"cell": {"a": 7.094, "c": 4.227}, "sites": [["Y", "4g", 0.1791, 0.6791, 0], ["Ti", "2b", 0, 0, 0.5], ["Si", "4h", 0.3791, 0.8791, 0.5]], "relaxed_in": "r²SCAN", "starting_structure": "a calculated one from the Alexandria database"}, "ground_state": {"method": "r²SCAN", "program": "dft", "energy_above_hull_meV_per_atom": 51, "magnetic_order": "antiferromagnetic"}, "notes_on_the_results": {"notes": ["With 2% less and more volume (steps of 0.02 in ln V), and the shape and atoms relaxed, in the same magnetic order, the pressure changes by +1.91 and −1.76 GPa, which is a bulk modulus of 91.7 GPa. Each 1% of volume changes a by 0.34% and c by 0.33%.", "The integral of the spin density's size, which is 0.55 μB per atom, changes by −1.31% when squeezed and by +1.28% when stretched, so d ln m/d ln V is 0.65."]}, "run_times": {"this_property": ["r²SCAN relaxation in a fixed cell, 5 runs (20 atoms, 200 k-points, spin-polarised): from 14 s (1 step) to 68 s (3 steps) on 16 vCPUs, summing to 4.0 min."]}}